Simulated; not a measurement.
{"formula": "Sr8ZnAl2", "space_group": "C2/m", "property": "Bader charges", "method": {"name": "r²SCAN, with Bader's analysis of the density", "program": "our DFT code", "known_error": "In our tests on over 100 crystals, our DFT code's and VASP's mean charges of an element differed by 0.01 e in the median, and by about 0.3 e at most, in perchlorates, where our DFT code's match a calculation with all the electrons."}, "notes": ["Sites are numbered by element in the order of the structure's list, and are given only where an element's atoms differ by 0.05 e or more.", "A Bader charge is not an oxidation state: in a salt it's usually smaller, and in an alloy it also counts how the atoms share the space.", "Our own script averages the atoms' charges, and gives any maximum of the density on a bond between two like atoms of a non-metal or metalloid to those atoms.", "The remaining notes are on the crystal's structure and ground state.", "r²SCAN can give a metal moments that are too large, or that the real one lacks, and can choose the wrong order."], "caution": "Some of these results are doubtful; see the notes after them.", "values": {"mean_charges_e": null}, "structure": {"cell": {"a": 20.416, "b": 5.697, "c": 7.969, "beta": 108.66}, "sites": [["Sr", "4i", 0.0974, 0, 0.4419], ["Sr", "4i", 0.1654, 0, 0.9587], ["Sr", "4i", 0.2939, 0, 0.6915], ["Sr", "4i", 0.4698, 0, 0.2088], ["Zn", "2a", 0, 0, 0], ["Al", "4i", 0.3176, 0, 0.2969]], "relaxed_in": "r²SCAN", "starting_structure": "a calculated one from the Alexandria database"}, "ground_state": {"method": "r²SCAN", "program": "our DFT code", "energy_above_hull_meV_per_atom": 35, "magnetic_order": "antiferromagnetic", "kind_of_order_is_decided_in_this_method": false}, "notes_on_the_results": {"notes": ["A run for this analysis departs from the ground state's: a moment differs by 0.32 μB. So one of the two isn't converged, or they are in different states. For that reason its figures, which follow, don't count as the crystal's values.", "Bader charges, in e, as each element's mean: Sr +1.05, Zn −2.72 and Al −2.86.", "Where an element's atoms differ, their charges by site are: Sr1 +0.97, Sr2 +1.14, Sr3 +1.06 and Sr4 +1.05.", "The atoms' regions have mean volumes, in Å³, of: Sr 28.7, Zn 69.9 and Al 69.7.", "The remaining notes are on the crystal's structure and ground state.", "The magnetic order is undecided, since the lowest states are too close to rank with confidence."]}, "run_times": {"this_property": ["Our DFT code, r²SCAN single point with Bader charges, 2 runs (22 atoms, 100 k-points, spin-polarised): 7.8 to 27 min each on 16 vCPUs (AMD EPYC)."]}}